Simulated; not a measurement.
{"formula": "MgZnInCl5", "space_group": "C2/c", "property": "point defect", "of": {"defect": "Cl vacancy", "site": ["Cl", "8f", 0.1951, 0.4249, 0.4431]}, "method": {"name": "r²SCAN+rVV10 supercell at one k-point, searched from several starting structures in PBEsol, corrected for its size, and set against HSE06's band edges", "program": "VASP 6.6.1, with our DFT code for the band edges and the permittivity, and pydefect 0.10.1 for the correction", "known_error": "Seven anion vacancies' levels were 0.6 eV from measured ones on average; formation energies were 0.5 eV off for Schottky and Frenkel pairs, nearly all in halides, and a like calculation of neutral oxygen vacancies was 0.8 eV off."}, "notes": ["Charges from +1 to −3 were calculated, in a supercell of 48 atoms whose images lie 10.2 Å apart. There, at one mean-value k-point, away from Γ, VASP relaxed 16 defect structures with PBEsol, and then, with r²SCAN+rVV10, the best at each charge that the defect held. A relaxation stops, often at its first step in the second functional, once it is predicted to gain under 4 meV more in the first or 8 meV in the second, and that gain is counted. One that runs out of steps may have up to 50 meV left. The size correction (after Kumagai and Oba) uses a static permittivity of 11.7 to 14.8 by axis. Of three sites it is on the one that is lowest at a charge of +1, by 0.62 and 0.69 eV in PBEsol. Its other charges were started only there, and on another site its levels may differ.", "The remaining notes are on the crystal's structure and ground state.", "The gap of a halide in r²SCAN+rVV10 is typically 25 to 35% too narrow, by our tests."], "caution": "Some of these results are doubtful; see the notes after them.", "values": {"stable_charges": null, "transition_levels": null, "formation_energy_with_fermi_level_at_valence_band_top_eV": null, "formation_energy_with_fermi_level_in_mid_gap_eV": null}, "structure": {"cell": {"a": 8.522, "b": 11.301, "c": 9.041, "beta": 111.91}, "sites": [["Mg", "4a", 0, 0, 0], ["Zn", "4e", 0, 0.3151, 0.25], ["In", "4e", 0, 0.6594, 0.25], ["Cl", "4e", 0, 0.9272, 0.25], ["Cl", "8f", 0.1143, 0.2024, 0.1082], ["Cl", "8f", 0.1951, 0.4249, 0.4431]], "relaxed_in": "r²SCAN+rVV10", "starting_structure": "a calculated one from the Alexandria database"}, "ground_state": {"method": "r²SCAN+rVV10", "program": "our DFT code", "energy_above_hull_meV_per_atom": 24, "magnetic_order": "none"}, "notes_on_the_results": {"notes": ["The band edges are HSE06's, by our DFT code, 4.3 eV apart. Aligned by the mean electrostatic potential, HSE06's valence-band top lies 0.34 eV below r²SCAN+rVV10's, and its conduction-band bottom 0.29 eV above r²SCAN+rVV10's, whose gap is 3.63 eV with the supercell's settings. Unless it is said below, a deep level stays put while those edges move, so its depth changes by that edge's shift.", "The defect's levels aren't settled, since at a charge of −3 the whole cell rearranged. Started from the same rearrangement, the perfect supercell gains nothing that matters in PBEsol, so the rearrangement is the defect's own, and reaches too far for this cell.", "The study goes on without counting those runs of the defect, so none of the numbers below is settled. As the Fermi level rises through the gap, the defect's charge goes from +1 to −1, then −2, then −3. (+1/−1) lies 2.42 eV above the valence-band top and 1.84 eV below the conduction-band bottom. It takes more than one electron at once (negative U), and there the charge 0 lies 0.17 eV higher with its electron self-trapped (and its self-interaction taken out). (−1/−2) lies 3.33 eV above the valence-band top and 0.92 eV below the conduction-band bottom. (−2/−3) lies 3.70 eV above the valence-band top and 0.56 eV below the conduction-band bottom. A missing state could only deepen the donor level.", "At a charge of +1, one Zn atom nearby moves 1.5 Å away from the site, and then has 4 Cl at 2.25 to 2.36 Å. At a charge of −1, one Zn atom nearby moves 1.6 Å towards the site, and then has 3 Cl at 2.95 to 3.42 Å, 2 In at 3.15 Å and 1 Mg at 3.40 Å. At a charge of −2, with one unpaired electron and 81% of the atoms' spin on three In and one Zn, one Zn atom nearby moves 1.8 Å, into the empty site, and then has 3 In at 2.90 to 2.99 Å, 1 Mg at 3.08 Å and 2 Cl at 3.15 to 3.42 Å. At a charge of −3, one Zn atom nearby moves 2.2 Å, into the empty site, and then has 3 In at 2.64 to 3.13 Å, 1 Mg at 2.90 Å and 2 Cl at 3.16 Å.", "Formation energy, not settled: 1.00 eV with the Fermi level in mid-gap (−1.13 eV at the valence-band top and −2.03 eV at the conduction-band bottom), under the conditions of growth that favour the defect most, with a chemical potential, counted from the element at 0 K, of −2.03 eV for Cl, in equilibrium with elemental In, solid MgInCl₃ (structure by analogy) and solid MgCl₂ from the Materials Project. Under the conditions that favour it least, it costs 0.05 eV more. Where the energy is below zero, the defect would form until it had moved the Fermi level. These energies put the crystal 24 meV per atom above its competing phases of other formulas, which is within the functional's error, so it is taken as level with them, which narrows the chemical potentials' range or fixes them.", "At a charge of 0 the defect can capture a hole from the valence-band top, which frees 2.59 eV. Its luminescence isn't settled, since its levels aren't, so these numbers are only for information. The atoms then move, by 12.9 amu^½ Å in mass-weighted distance, and give 1.48 eV to phonons, so the emission peaks at 1.11 eV. Of that relaxation, 0.30 eV is the correction for the cell's size, mostly for the ions' polarisation beyond it. The motion and its forces are only those within the cell. By the forces that set off that motion, the phonons' mean energy is 17 meV, and so the Huang–Rhys factor is 89. That makes the band 0.37 eV wide at half its height in the cold, and 0.66 eV at 300 K. The two states' parabolas cross 0.21 eV up, which is the classical barrier to capture without light. Any error in HSE06's gap passes into these energies. This capture is at the level (+1/0), 2.59 eV above the valence-band top and 1.67 eV below the conduction-band bottom. That isn't among the levels above, since the state at a charge of 0 misses being stable by 0.17 eV where it comes nearest. In that state the electron traps itself. 34% of its orbital is on one In, with 32% on one Zn and 15% in all on two Cl nearby. The In's 5 bonds to Cl, of 3.03 to 3.24 Å, change by between −0.04 and +0.37 Å. The In moves 0.70 Å relative to those neighbours. Of the atoms that hold it, one In and one Zn close from 3.91 to 2.75 Å.", "At a charge of −3 at least one starting structure didn't settle, or rearranged the whole cell, and is left out. At a charge of −2 or −3 the defect has more electrons than its kind usually holds. The extra electrons may be trapped on the host's atoms beside it, and no run shows whether they would be lower if trapped far away.", "These further numbers aren't settled. Another state at a charge of −3 isn't counted, since the whole cell rearranged. If it is counted, then by r²SCAN+rVV10's own states, at +1, 0, −1, −2 and −3, without the trapped one, (−1/−3) lies 1.48 eV below the conduction-band bottom.", "At a charge of −2 and −3 it has in effect become Zn on Cl's site beside a vacancy of Zn. No barrier to that change was calculated, so a plain vacancy may persist, with other levels. Only the nearest neighbours are listed, so longer bonds may be left out."]}, "run_times": {"this_property": ["Our DFT code, r²SCAN single point (16 atoms, 24 k-points): 6 s on 4 vCPUs (AMD EPYC).", "Our DFT code, r²SCAN single point (16 atoms, 96 k-points): 4 s on 16 vCPUs (AMD EPYC).", "Our DFT code, r²SCAN single point with band energies, 3 runs (16 atoms, 24 k-points): from 4 s to 20 s (both of those: bands at 30 k-points) on 16 vCPUs, summing to 35 s.", "Our DFT code, r²SCAN single point with band energies (16 atoms, 48 k-points, bands at 4 k-points): 12 s on 4 vCPUs (AMD EPYC).", "Our DFT code, HSE06 single point with band energies (16 atoms, 18 k-points, bands at 2 k-points): 68 s on 16 vCPUs (Intel Xeon).", "Our DFT code, r²SCAN DFPT Γ-point phonons, permittivity and Born charges with their ground state (16 atoms, 24 k-points, further k-points of its own for the field's response): 21 s on 16 vCPUs (AMD EPYC).", "pydefect, finite-size charge corrections, 22 runs: 2 to 3 s each on 4 vCPUs, summing to 51 s.", "Its runs, timed or not, include those on the perfect crystal, and any on an element, but not those behind its hull of competing phases."]}}